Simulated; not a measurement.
{"material": "amorphous SiO₂/largely crystalline HfO₂ with an oxide layer of 50% Dy and 50% Ge", "family": "dipole layers between amorphous silica and largely crystalline hafnia", "design": {"dopant": "Ge", "codopant": "Dy", "share": 50}, "added_cations_1e14_per_cm2": {"Dy": 3.63, "Ge": 3.63}, "method": "Learned potentials made this structure. NEP89 quenched the two films, and PET-MAD relaxed them, and then, with every mass set to 25 u, melted the middle of the stack at 5000 K, held it at 3200 K for 4.5 ps, cooled it to 1400 K in 9 ps and then to 100 K, and relaxed it. r²SCAN in our DFT code at 500 eV (PAW, Γ point, dipole correction) then relaxed it for up to 12 steps, towards 0.12 eV/Å. Atoms tagged 0 stayed where the potentials put them, and those tagged 2 moved as one body. The undoped stacks' and crystalline oxides' values were calculated beforehand in our DFT code, with the same PAW files. A threshold shift is the vacuum step of a blank, which is the same stack with a layer of HfO₂, less this stack's. The learned potential is poor for open 4f shells, so it melted Y in place of Dy, and only the DFT relaxation tells the two apart. There Dy is trivalent, with its 4f electrons held in the core, so their levels are left out of the gap.", "check_against_measurements": "This method missed its check: for six elements, differences between mean shifts were 0.32 V off, where 0.25 was allowed and predicting no change gives 0.44. That supports a large change's direction, and not its size. The other quantities are unchecked. Measured with Dy alone, in other stacks: about −0.25 V from a 1 nm cap, of which an unknown share reached the interface (Van Elshocht et al., Journal of Vacuum Science and Technology B 27, 209, 2009). No measured shift was compared for Ge.", "limits": "There is no silicon channel, gate metal or fixed charge, and the layer was put at the interface by hand. The potentials have no explicit long-range electrostatics. PET-MAD's energies favour large dipoles more than r²SCAN's do, so it probably exaggerates differences between layers. The slab's free faces can set its gap. The melt's height is fixed by an assumed volume for each oxide, which the added thickness mostly repeats.", "note": "This is one small glass. Its step scatters from glass to glass by 0.6 to 1.2 V, depending on the layer, so only the mean of many is a prediction. A state's shares are as our DFT code divides it among the atoms, and another division would give other shares.", "caution": "Some of these results are doubtful; see the notes after them.", "zero_of_the_shifts": "The blank only adds HfO₂ to HfO₂, which should shift nothing, yet its vacuum step lies 0.26 ± 0.05 V from that of the stack with no layer, for an unknown cause. So the zero of these shifts is unsure by about that much, and those from the blank were mostly more negative than the measured ones. This layer's mean shift is negative from the blank and positive from the stack with no layer, so the calculation doesn't show which way it moves a threshold.", "threshold_shift_of_all_cells_V": {"mean": -0.188, "standard_error": 0.068, "cells": 127, "mean_from_the_stack_with_no_layer": 0.074}, "r2SCAN": {"vacuum_step_hafnia_less_silica_eV": -0.796, "slab_gap_eV": 4.384, "highest_filled_state_shares": {"Si": 0.0, "O": 0.94, "Hf": 0.03, "Dy": 0.01, "Ge": 0.02}, "lowest_empty_state_shares": {"Si": 0.14, "O": 0.65, "Hf": 0.07, "Dy": 0.09, "Ge": 0.06}, "threshold_shift_V": -0.809, "largest_force_left_eV_per_angstrom": 0.102, "dopants": {"Dy": {"effective_coordination_number": 4.85, "oxygen_bond_angstrom": 2.221, "share_of_its_oxygens_on_Si": 0.26, "share_of_its_oxygens_on_Hf": 0.68}, "Ge": {"effective_coordination_number": 3.95, "oxygen_bond_angstrom": 1.755, "share_of_its_oxygens_on_Si": 0.33, "share_of_its_oxygens_on_Hf": 0.47}}, "Si_O_Si_bridges": 43, "oxygens_on_one_Si": 10, "O_O_bonds": 0}, "structure_from_the_learned_potentials": {"cell_angstrom": [10.5, 10.5, 30.0], "elements": "Si Si O O Si O O Si O Si Si Si O O O O Si Si O O O O Si O O O O O Si O Si O O O O O Si O Si O Si O O O O O O O O O Si O Si Si Si Si O Si O O O O O Si Si O O O O O O Si O Hf O Hf O O O O O O O O O Hf O Hf Hf O O O O O O Hf Hf O Hf Hf O O O O O O Hf Hf O Hf Hf Hf O O Hf O Hf O O Hf O Hf O O Hf Hf O Hf O O O O O O Hf O O O O Hf O Hf O O O Dy O Ge O O O Dy Dy O Ge Ge O O Ge O O O O O Dy O", "tags": "0110000100011010001011010101101001010110101110000001011100011110110101012221211111212112122112121111211222211121222122222222121122211122112211111111111111111111111111", "positions_angstrom": [[4.136, 7.156, 6.683], [8.509, 1.465, 12.97], [8.046, 2.398, 11.672], [8.192, 3.64, 9.001], [0.783, 10.255, 6.335], [3.46, 0.611, 9.367], [5.888, 6.121, 8.901], [2.717, 6.563, 11.104], [10.328, 5.417, 8.28], [1.398, 2.364, 6.828], [1.23, 7.497, 6.254], [8.413, 5.702, 12.378], [8.162, 9.508, 11.08], [1.045, 3.868, 6.404], [3.03, 2.658, 10.715], [9.166, 0.664, 9.2], [3.33, 0.616, 7.759], [4.938, 7.411, 9.298], [3.51, 1.981, 13.816], [4.761, 0.127, 7.22], [2.146, 7.464, 20.279], [9.859, 5.842, 13.179], [5.347, 4.935, 7.879], [3.25, 0.264, 11.878], [4.253, 4.158, 8.788], [7.104, 5.067, 13.078], [7.31, 9.97, 7.436], [1.438, 6.617, 10.126], [9.076, 8.233, 11.114], [4.71, 5.647, 6.564], [8.723, 3.378, 10.521], [0.608, 2.029, 8.209], [0.932, 1.259, 5.699], [1.124, 0.681, 10.429], [3.703, 7.352, 8.242], [3.264, 5.083, 11.065], [5.804, 9.42, 7.504], [5.447, 3.728, 11.327], [3.446, 0.393, 13.487], [8.168, 1.87, 7.054], [0.016, 1.484, 9.592], [9.794, 10.191, 6.931], [10.035, 0.928, 12.826], [7.432, 0.334, 13.357], [2.04, 6.853, 12.54], [0.265, 6.257, 5.81], [1.03, 7.616, 7.883], [5.348, 8.243, 6.436], [2.071, 10.156, 7.353], [5.714, 8.797, 9.008], [7.937, 3.423, 7.428], [10.22, 2.811, 10.443], [8.584, 0.428, 7.678], [2.677, 1.087, 10.654], [4.058, 3.867, 10.421], [0.527, 7.076, 13.104], [6.418, 3.913, 7.251], [10.377, 4.962, 6.717], [2.784, 7.264, 5.826], [4.127, 7.439, 10.745], [10.336, 8.209, 12.158], [8.774, 4.876, 11.07], [2.02, 4.522, 14.739], [0.256, 6.779, 9.048], [5.802, 4.057, 12.916], [7.97, 7.179, 11.845], [2.973, 2.084, 7.13], [9.527, 7.586, 9.699], [0.846, 8.879, 5.484], [0.76, 7.398, 14.643], [8.918, 4.305, 6.473], [7.14, 2.5, 15.144], [3.43, 0.375, 24.452], [10.05, 7.373, 22.989], [5.916, 2.123, 22.689], [8.455, 5.807, 20.452], [5.914, 5.622, 22.696], [4.685, 7.392, 20.82], [8.864, 1.867, 18.903], [9.547, 7.766, 16.744], [6.969, 3.412, 16.477], [7.496, 4.184, 19.717], [0.665, 9.121, 22.696], [9.426, 5.844, 18.743], [0.662, 5.624, 22.702], [2.721, 10.238, 17.565], [9.973, 4.153, 20.774], [2.137, 2.124, 24.081], [3.546, 2.08, 20.226], [8.678, 3.872, 24.457], [8.639, 2.128, 22.493], [7.304, 7.485, 20.021], [9.895, 0.258, 20.947], [3.392, 2.13, 22.497], [6.964, 5.997, 17.623], [10.05, 3.873, 22.986], [0.11, 0.719, 19.055], [1.39, 2.373, 19.806], [8.241, 4.39, 17.741], [7.468, 2.017, 20.229], [5.915, 9.122, 22.694], [1.683, 5.167, 19.241], [7.16, 0.089, 20.407], [3.39, 9.121, 22.5], [3.428, 3.872, 24.455], [8.636, 5.622, 22.5], [2.136, 5.622, 24.086], [3.383, 9.047, 20.426], [4.335, 0.383, 20.901], [8.542, 9.202, 20.437], [2.136, 9.121, 24.084], [7.83, 7.049, 16.108], [8.679, 0.375, 24.447], [8.677, 7.373, 24.459], [7.385, 9.121, 24.081], [9.798, 7.404, 20.873], [10.053, 0.373, 22.98], [6.237, 3.872, 24.507], [3.387, 5.622, 22.499], [7.387, 2.124, 24.077], [3.427, 7.372, 24.454], [4.803, 0.373, 22.982], [6.24, 0.375, 24.507], [0.987, 3.871, 24.513], [3.363, 5.76, 20.268], [7.385, 5.621, 24.084], [4.3, 0.25, 16.409], [5.11, 1.995, 17.223], [0.99, 0.374, 24.507], [0.987, 7.375, 24.516], [6.237, 7.373, 24.509], [10.315, 3.699, 17.71], [5.761, 2.171, 19.159], [1.962, 10.164, 19.528], [4.799, 3.872, 22.981], [8.639, 9.119, 22.499], [4.188, 3.888, 20.791], [7.075, 8.019, 14.464], [0.665, 2.125, 22.694], [4.8, 7.371, 22.983], [4.74, 9.921, 13.701], [5.714, 7.402, 18.71], [4.429, 5.937, 18.66], [0.987, 0.597, 17.286], [0.803, 2.106, 15.008], [5.998, 9.722, 15.517], [2.076, 10.262, 14.146], [0.519, 0.616, 14.281], [1.649, 8.471, 17.049], [6.679, 1.165, 15.947], [6.171, 2.796, 13.872], [0.47, 7.41, 18.862], [0.12, 3.998, 15.427], [4.198, 3.322, 16.158], [0.524, 3.877, 19.363], [0.34, 8.552, 15.881], [10.059, 9.902, 15.115], [4.232, 8.917, 18.598], [3.446, 3.59, 14.611], [9.756, 9.345, 18.856], [6.562, 8.392, 17.12], [8.595, 2.463, 14.376], [4.489, 4.66, 13.621], [8.794, 5.238, 15.915], [6.614, 9.058, 12.512], [3.428, 1.599, 18.305]]}, "structure_after_r2SCAN": {"cell_angstrom": [10.5, 10.5, 30.0], "elements": "Si Si O O Si O O Si O Si Si Si O O O O Si Si O O O O Si O O O O O Si O Si O O O O O Si O Si O Si O O O O O O O O O Si O Si Si Si Si O Si O O O O O Si Si O O O O O O Si O Hf O Hf O O O O O O O O O Hf O Hf Hf O O O O O O Hf Hf O Hf Hf O O O O O O Hf Hf O Hf Hf Hf O O Hf O Hf O O Hf O Hf O O Hf Hf O Hf O O O O O O Hf O O O O Hf O Hf O O O Dy O Ge O O O Dy Dy O Ge Ge O O Ge O O O O O Dy O", "tags": "0110000100011010001011010101101001010110101110000001011100011110110101012221211111212112122112121111211222211121222122222222121122211122112211111111111111111111111111", "positions_angstrom": [[4.136, 7.156, 6.683], [8.474, 1.751, 13.029], [8.0, 2.589, 11.677], [8.192, 3.64, 9.001], [0.783, 10.255, 6.335], [3.46, 0.611, 9.367], [5.888, 6.121, 8.901], [2.695, 6.616, 11.118], [10.328, 5.417, 8.28], [1.398, 2.364, 6.828], [1.23, 7.497, 6.254], [8.447, 5.821, 12.34], [8.14, 9.61, 11.062], [1.045, 3.868, 6.404], [2.94, 2.716, 10.599], [9.166, 0.664, 9.2], [3.33, 0.616, 7.759], [4.938, 7.411, 9.298], [3.437, 2.409, 13.683], [4.761, 0.127, 7.22], [1.89, 8.168, 20.233], [9.873, 6.006, 13.2], [5.347, 4.935, 7.879], [3.125, 0.461, 11.942], [4.253, 4.158, 8.788], [7.122, 5.163, 12.972], [7.31, 9.97, 7.436], [1.412, 6.637, 10.144], [9.054, 8.33, 11.065], [4.71, 5.647, 6.564], [8.752, 3.482, 10.519], [0.608, 2.029, 8.209], [0.932, 1.259, 5.699], [1.092, 0.671, 10.393], [3.703, 7.352, 8.242], [3.193, 5.116, 11.072], [5.804, 9.42, 7.504], [5.375, 3.785, 11.324], [3.405, 0.79, 13.508], [8.168, 1.87, 7.054], [-0.007, 1.505, 9.589], [9.794, 10.191, 6.931], [10.016, 1.286, 12.85], [7.429, 0.587, 13.421], [2.037, 7.016, 12.538], [0.265, 6.257, 5.81], [1.03, 7.616, 7.883], [5.348, 8.243, 6.436], [2.071, 10.156, 7.353], [5.714, 8.797, 9.008], [7.937, 3.423, 7.428], [10.214, 2.841, 10.43], [8.584, 0.428, 7.678], [2.625, 1.141, 10.614], [3.996, 3.912, 10.413], [0.522, 7.273, 13.086], [6.418, 3.913, 7.251], [10.377, 4.962, 6.717], [2.784, 7.264, 5.826], [4.112, 7.453, 10.73], [10.332, 8.344, 12.081], [8.893, 4.992, 11.044], [1.978, 5.014, 14.63], [0.256, 6.779, 9.048], [5.762, 4.233, 12.873], [7.974, 7.289, 11.829], [2.973, 2.084, 7.13], [9.522, 7.632, 9.666], [0.846, 8.879, 5.484], [0.67, 7.748, 14.604], [8.918, 4.305, 6.473], [7.09, 2.9, 15.18], [3.107, 1.104, 24.37], [9.727, 8.102, 22.907], [5.593, 2.852, 22.606], [8.171, 6.48, 20.356], [5.59, 6.351, 22.614], [4.423, 8.097, 20.746], [8.583, 2.658, 18.722], [9.453, 8.245, 16.71], [6.839, 3.928, 16.41], [7.272, 4.788, 19.749], [0.342, 9.85, 22.614], [9.228, 6.414, 18.698], [0.339, 6.353, 22.62], [2.554, 10.852, 17.448], [9.746, 4.797, 20.72], [1.814, 2.853, 23.998], [3.404, 2.795, 20.11], [8.355, 4.601, 24.375], [8.316, 2.857, 22.411], [7.043, 8.158, 19.964], [9.507, 1.076, 20.816], [3.069, 2.859, 22.414], [6.794, 6.482, 17.669], [9.726, 4.602, 22.904], [-0.099, 1.398, 18.909], [1.233, 3.039, 19.722], [8.107, 4.822, 17.766], [7.327, 2.664, 20.227], [5.592, 9.851, 22.611], [1.436, 5.878, 19.208], [6.866, 0.751, 20.211], [3.067, 9.85, 22.418], [3.105, 4.602, 24.373], [8.313, 6.351, 22.418], [1.813, 6.351, 24.003], [3.122, 9.749, 20.338], [4.058, 1.08, 20.83], [8.267, 9.903, 20.338], [1.812, 9.85, 24.002], [7.697, 7.482, 16.162], [8.355, 1.104, 24.365], [8.354, 8.102, 24.377], [7.062, 9.85, 23.999], [9.512, 8.107, 20.782], [9.73, 1.102, 22.898], [5.914, 4.601, 24.424], [3.064, 6.351, 22.417], [7.064, 2.853, 23.995], [3.104, 8.101, 24.372], [4.48, 1.102, 22.9], [5.916, 1.104, 24.424], [0.664, 4.6, 24.43], [3.107, 6.47, 20.209], [7.062, 6.35, 24.002], [4.236, 0.784, 16.356], [5.005, 2.517, 17.207], [0.667, 1.103, 24.425], [0.664, 8.104, 24.434], [5.914, 8.102, 24.427], [10.227, 4.287, 17.668], [5.518, 2.871, 19.175], [1.684, 10.804, 19.4], [4.476, 4.602, 22.899], [8.316, 9.848, 22.416], [3.938, 4.622, 20.736], [6.997, 8.384, 14.469], [0.342, 2.854, 22.611], [4.476, 8.1, 22.901], [4.716, 10.342, 13.691], [5.471, 8.029, 18.651], [4.155, 6.612, 18.582], [0.807, 1.235, 17.174], [0.742, 2.662, 14.9], [5.974, 10.248, 15.476], [2.068, 10.746, 14.317], [0.494, 1.098, 14.333], [1.519, 9.034, 16.99], [6.713, 1.615, 16.097], [6.078, 3.017, 13.906], [0.215, 8.07, 18.833], [0.067, 4.551, 15.402], [4.093, 3.776, 16.069], [0.341, 4.543, 19.343], [0.25, 8.962, 15.797], [10.007, 10.352, 15.084], [4.01, 9.576, 18.528], [3.363, 4.018, 14.51], [9.503, 10.047, 18.767], [6.418, 8.904, 17.08], [8.52, 2.81, 14.38], [4.509, 4.991, 13.532], [8.657, 5.704, 15.926], [6.612, 9.317, 12.545], [3.267, 2.173, 18.212]]}, "notes_on_the_results": {"known_limit": "Where our DFT code holds a lanthanide's 4f shell in the core, it uses pslibrary's PAW files with an added f projector. That projector was set by agreement with VASP, so a repeat in VASP isn't wholly independent. "}, "run_times": ["melt and quench of 2 cells with the learned potential PET-MAD, 64 runs (166 atoms): 1,964 to 5,375 s each on 4 vCPUs (AMD EPYC, Intel Xeon).", "r²SCAN relaxation in our DFT code, 128 runs (166 atoms): 105 to 1,311 s each on 16 vCPUs (AMD EPYC, Intel Xeon).", "HSE06 single point in our DFT code, 4 runs (166 atoms): 472 to 553 s each on 16 vCPUs (AMD EPYC)."]}